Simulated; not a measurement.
{"series": "Responses to fields and strains: Al0.75Sc0.25N with n B on cation sites, in a cell of 48 formula units, as a film at 0% strain", "what_changes": "the number n", "about": "These values are gathered from the members' own records, and the series may have further members that aren't given here. A pair of members is compared in the methods that have both. The methods disagree on it if two put it in opposite orders, each by more than any stated margin, and it's otherwise too close to tell if one is within that margin. Signs are counted likewise. A percentage is null where the mean size is within the margin. Agreement between methods doesn't show that they're right.", "quantities": [{"quantity": "the wurtzite phase's static permittivity along c", "methods_and_checks": ["DFT, for one domain at 0 K, from structures that the learned potential PET-MAD proposed. Each functional has its own relaxations. Against measurements, the static permittivity of stress-free cells in r²SCAN+rVV10 had errors of −35 to +15% (9 values) in AlN and its alloys."], "members": [{"member": "n = 0 (Al36Sc12N48)", "r²SCAN+rVV10": 11.97, "r²SCAN": 11.98, "PBEsol": 12.8, "LDA": 12.58}, {"member": "n = 4 (Al32Sc12B4N48)", "r²SCAN+rVV10": 12.14, "r²SCAN": 12.16, "PBEsol": 13.02, "LDA": 12.81}], "agreement": {"margin": 0.05, "all methods": {"on_each_member's_sign": {"agree": 2, "disagree": 0}, "on_each_pair's_order": {"agree": 1, "disagree": 0}}, "r²SCAN against r²SCAN+rVV10": {"on_each_member's_sign": {"agree": 2, "disagree": 0}, "on_each_pair's_order": {"agree": 1, "disagree": 0}, "mean_difference": 0.015, "mean_absolute_difference_as_percent_of_the_mean_size": 0.1, "mean_absolute_difference_in_changes_between_members_as_percent_of_their_mean_size": 5.9}, "PBEsol against r²SCAN+rVV10": {"on_each_member's_sign": {"agree": 2, "disagree": 0}, "on_each_pair's_order": {"agree": 1, "disagree": 0}, "mean_difference": 0.855, "mean_absolute_difference_as_percent_of_the_mean_size": 7.1, "mean_absolute_difference_in_changes_between_members_as_percent_of_their_mean_size": 29.4}, "LDA against r²SCAN+rVV10": {"on_each_member's_sign": {"agree": 2, "disagree": 0}, "on_each_pair's_order": {"agree": 1, "disagree": 0}, "mean_difference": 0.64, "mean_absolute_difference_as_percent_of_the_mean_size": 5.3, "mean_absolute_difference_in_changes_between_members_as_percent_of_their_mean_size": 35.3}}}, {"quantity": "the wurtzite phase's e33, in C/m²", "methods_and_checks": ["DFT, for one domain at 0 K, from structures that the learned potential PET-MAD proposed. Each functional has its own relaxations. Against measurements, the constants e of stress-free cells in r²SCAN+rVV10 had errors of −13 to +24% (14 values) in AlN and its alloys."], "members": [{"member": "n = 0 (Al36Sc12N48)", "r²SCAN+rVV10": 2.25, "r²SCAN": 2.17, "PBEsol": 2.37, "LDA": 2.5}, {"member": "n = 4 (Al32Sc12B4N48)", "r²SCAN+rVV10": 2.24, "r²SCAN": 2.15, "PBEsol": 2.38, "LDA": 2.53}], "agreement": {"margin": 0.015, "all methods": {"on_each_member's_sign": {"agree": 2, "disagree": 0}, "on_each_pair's_order": {"agree": 0, "disagree": 1}}, "r²SCAN against r²SCAN+rVV10": {"on_each_member's_sign": {"agree": 2, "disagree": 0}, "on_each_pair's_order": {"agree": 0, "disagree": 0, "too_close_to_tell": 1}, "mean_difference": -0.085, "mean_absolute_difference_as_percent_of_the_mean_size": 3.8, "mean_absolute_difference_in_changes_between_members_as_percent_of_their_mean_size": null}, "PBEsol against r²SCAN+rVV10": {"on_each_member's_sign": {"agree": 2, "disagree": 0}, "on_each_pair's_order": {"agree": 0, "disagree": 0, "too_close_to_tell": 1}, "mean_difference": 0.13, "mean_absolute_difference_as_percent_of_the_mean_size": 5.8, "mean_absolute_difference_in_changes_between_members_as_percent_of_their_mean_size": null}, "LDA against r²SCAN+rVV10": {"on_each_member's_sign": {"agree": 2, "disagree": 0}, "on_each_pair's_order": {"agree": 0, "disagree": 0, "too_close_to_tell": 1}, "mean_difference": 0.27, "mean_absolute_difference_as_percent_of_the_mean_size": 12.0, "mean_absolute_difference_in_changes_between_members_as_percent_of_their_mean_size": null}}}, {"quantity": "the wurtzite phase's d33 with its plane clamped, in pm/V", "methods_and_checks": ["DFT, for one domain at 0 K, from structures that the learned potential PET-MAD proposed. Each functional has its own relaxations. Against measurements, the constants d of stress-free cells in r²SCAN+rVV10 had errors of −22 to +28% (9 values) in AlN and its alloys."], "members": [{"member": "n = 0 (Al36Sc12N48)", "r²SCAN+rVV10": 9.06, "r²SCAN": 8.67, "PBEsol": 10.56, "LDA": 10.86}, {"member": "n = 4 (Al32Sc12B4N48)", "r²SCAN+rVV10": 9.18, "r²SCAN": 8.69, "PBEsol": 10.82, "LDA": 11.3}], "agreement": {"margin": 0.05, "all methods": {"on_each_member's_sign": {"agree": 2, "disagree": 0}, "on_each_pair's_order": {"agree": 0, "disagree": 0, "too_close_to_tell": 1}}, "r²SCAN against r²SCAN+rVV10": {"on_each_member's_sign": {"agree": 2, "disagree": 0}, "on_each_pair's_order": {"agree": 0, "disagree": 0, "too_close_to_tell": 1}, "mean_difference": -0.44, "mean_absolute_difference_as_percent_of_the_mean_size": 4.8, "mean_absolute_difference_in_changes_between_members_as_percent_of_their_mean_size": 83.3}, "PBEsol against r²SCAN+rVV10": {"on_each_member's_sign": {"agree": 2, "disagree": 0}, "on_each_pair's_order": {"agree": 1, "disagree": 0}, "mean_difference": 1.57, "mean_absolute_difference_as_percent_of_the_mean_size": 17.2, "mean_absolute_difference_in_changes_between_members_as_percent_of_their_mean_size": 116.7}, "LDA against r²SCAN+rVV10": {"on_each_member's_sign": {"agree": 2, "disagree": 0}, "on_each_pair's_order": {"agree": 1, "disagree": 0}, "mean_difference": 1.96, "mean_absolute_difference_as_percent_of_the_mean_size": 21.5, "mean_absolute_difference_in_changes_between_members_as_percent_of_their_mean_size": 266.7}}}, {"quantity": "the wurtzite phase's thickness coupling kt², in %", "methods_and_checks": ["DFT, for one domain at 0 K, from structures that the learned potential PET-MAD proposed. Each functional has its own relaxations. Against measurements, the coupling of stress-free cells in r²SCAN+rVV10 had errors of −4 to +94% (7 values) in AlN and its alloys."], "members": [{"member": "n = 0 (Al36Sc12N48)", "r²SCAN+rVV10": 16.1, "r²SCAN": 15.1, "PBEsol": 18.1, "LDA": 19.6}, {"member": "n = 4 (Al32Sc12B4N48)", "r²SCAN+rVV10": 16.1, "r²SCAN": 14.8, "PBEsol": 18.3, "LDA": 20.1}], "agreement": {"margin": 0.15, "all methods": {"on_each_member's_sign": {"agree": 2, "disagree": 0}, "on_each_pair's_order": {"agree": 0, "disagree": 1}}, "r²SCAN against r²SCAN+rVV10": {"on_each_member's_sign": {"agree": 2, "disagree": 0}, "on_each_pair's_order": {"agree": 0, "disagree": 0, "too_close_to_tell": 1}, "mean_difference": -1.15, "mean_absolute_difference_as_percent_of_the_mean_size": 7.1, "mean_absolute_difference_in_changes_between_members_as_percent_of_their_mean_size": null}, "PBEsol against r²SCAN+rVV10": {"on_each_member's_sign": {"agree": 2, "disagree": 0}, "on_each_pair's_order": {"agree": 0, "disagree": 0, "too_close_to_tell": 1}, "mean_difference": 2.1, "mean_absolute_difference_as_percent_of_the_mean_size": 13.0, "mean_absolute_difference_in_changes_between_members_as_percent_of_their_mean_size": null}, "LDA against r²SCAN+rVV10": {"on_each_member's_sign": {"agree": 2, "disagree": 0}, "on_each_pair's_order": {"agree": 0, "disagree": 0, "too_close_to_tell": 1}, "mean_difference": 3.75, "mean_absolute_difference_as_percent_of_the_mean_size": 23.3, "mean_absolute_difference_in_changes_between_members_as_percent_of_their_mean_size": null}}}, {"quantity": "the wurtzite phase's C33, in GPa", "methods_and_checks": ["DFT, for one domain at 0 K, from structures that the learned potential PET-MAD proposed. Each functional has its own relaxations. Against measurements, the stiffness of stress-free cells in r²SCAN+rVV10 had errors of −16 to +14% (19 values) in AlN and its alloys."], "members": [{"member": "n = 0 (Al36Sc12N48)", "r²SCAN+rVV10": 248.0, "r²SCAN": 251.0, "PBEsol": 224.0, "LDA": 230.0}, {"member": "n = 4 (Al32Sc12B4N48)", "r²SCAN+rVV10": 244.0, "r²SCAN": 248.0, "PBEsol": 220.0, "LDA": 224.0}], "agreement": {"margin": 1.5, "all methods": {"on_each_member's_sign": {"agree": 2, "disagree": 0}, "on_each_pair's_order": {"agree": 1, "disagree": 0}}, "r²SCAN against r²SCAN+rVV10": {"on_each_member's_sign": {"agree": 2, "disagree": 0}, "on_each_pair's_order": {"agree": 1, "disagree": 0}, "mean_difference": 3.5, "mean_absolute_difference_as_percent_of_the_mean_size": 1.4, "mean_absolute_difference_in_changes_between_members_as_percent_of_their_mean_size": 25.0}, "PBEsol against r²SCAN+rVV10": {"on_each_member's_sign": {"agree": 2, "disagree": 0}, "on_each_pair's_order": {"agree": 1, "disagree": 0}, "mean_difference": -24.0, "mean_absolute_difference_as_percent_of_the_mean_size": 9.8, "mean_absolute_difference_in_changes_between_members_as_percent_of_their_mean_size": 0.0}, "LDA against r²SCAN+rVV10": {"on_each_member's_sign": {"agree": 2, "disagree": 0}, "on_each_pair's_order": {"agree": 1, "disagree": 0}, "mean_difference": -19.0, "mean_absolute_difference_as_percent_of_the_mean_size": 7.7, "mean_absolute_difference_in_changes_between_members_as_percent_of_their_mean_size": 50.0}}}]}